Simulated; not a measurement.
{"formula": "Ce2SiO4Se", "space_group": "Pbcm", "property": "a calculation that gave no result", "of": {"calculation": "the dielectric response"}, "method": {"name": "the dielectric response, for the crystal as relaxed in r²SCAN+U (U = 1 eV on Ce)", "program": "dft"}, "notes": ["Perturbation theory here doesn't take r²SCAN+U with spin. So this calculation moves atoms for the vibrations and the Born charges, and takes the electronic permittivity from HSE06, or failing that from PBEsol. It also repeats the whole in PBEsol, for comparison.", "The remaining notes are on the crystal's structure and ground state.", "In our tests on UO₂, CeO₂ and CeF₃, the gap in r²SCAN+U was about 1 to 3 eV too narrow (against the measured gaps in Chen and Kaltsoyannis, J. Phys. Chem. C 126, 11426, 2022; Lukens et al., Chemical Science, 2023; and Itoh et al., Journal of Luminescence, 2009).", "r²SCAN+U can choose the wrong magnetic order, or give one to a crystal that really has none."], "caution": "The crystal's structure or ground state is in some doubt; see the notes after the results.", "structure": {"cell": {"a": 6.251, "b": 7.281, "c": 11.154}, "sites": [["Ce", "4c", 0.106, 0.25, 0], ["Ce", "4d", 0.3741, 0.5357, 0.25], ["Si", "4c", 0.611, 0.25, 0], ["O", "8e", 0.2329, 0.5775, 0.0325], ["O", "8e", 0.4515, 0.2324, 0.6162], ["Se", "4d", 0.0797, 0.8956, 0.25]], "relaxed_in": "r²SCAN+U (U = 1 eV on Ce)", "starting_structure": "a measured one from the Crystallography Open Database"}, "ground_state": {"method": "r²SCAN+U", "program": "dft", "energy_above_hull_meV_per_atom": 0, "magnetic_order": "ferromagnetic", "kind_of_order_is_decided_in_this_method": false}, "notes_on_the_results": {"notes": ["It was stopped before it finished.", "The remaining notes are on the crystal's structure and ground state.", "The magnetic order is undecided, since the lowest states are too close to rank with confidence.", "An order of the f orbitals shifts atoms by up to 0.06 Å, which is averaged out in the structure that is given."]}, "run_times": {"this_calculation": ["r²SCAN+U finite-difference Γ-point phonons with their ground state, unfinished (32 atoms, 36 k-points, spin-polarised): 5.0 h on 16 vCPUs (Intel Xeon)."]}}